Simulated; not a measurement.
{"formula": "BaCO3", "space_group": "C2/m", "property": "band gap", "method": {"name": "HSE06, without phonons or spin–orbit coupling, but for the values that name the coupling", "program": "dft"}, "notes": ["Coordinates of k are in the reciprocal axes of the conventional cell."], "structure": {"cell": {"a": 7.396, "b": 5.282, "c": 8.914, "beta": 115.69}, "sites": [["Ba", "2a", 0, 0, 0], ["Ba", "2d", 0, 0.5, 0.5], ["C", "4i", 0.1892, 0, 0.7329], ["O", "4i", 0.2107, 0, 0.5983], ["O", "8j", 0.1755, 0.2113, 0.8007]], "relaxed_in": "r²SCAN", "starting_structure": "a calculated one from the Materials Project"}, "values": {"band_gap_eV": 6.03, "gap_type": "indirect", "valence_top_at": "zone-boundary point k = (1, 0, −1)", "conduction_bottom_at": "Γ", "least_direct_gap_eV": 6.07, "least_direct_gap_at": "Γ", "band_gap_with_spin_orbit_eV": 6.03}, "ground_state": {"method": "r²SCAN", "program": "dft", "energy_above_hull_meV_per_atom": 34, "band_gap_eV": 4.79, "magnetic_order": "none"}, "notes_on_the_results": {"notes": ["Spin–orbit coupling doesn't change the gap in r²SCAN on this structure, and so is taken not to change HSE06's.", "The remaining notes are on the crystal's structure and ground state.", "The crystal lies 34 meV per atom above another structure of this formula, a measured one (COD 9013804) in space group Pnma."], "on_the_method": {"known_error": "In our tests on 19 crystals other than halides to which it gave over 6 eV, HSE06 missed the measured gap, mostly an edge of absorption, by 0.65 eV on average, and was usually too narrow."}}, "run_times": {"this_property": ["HSE06 single point with band energies (10 atoms, 48 k-points, bands at 5 k-points): 12 s on 16 vCPUs (AMD EPYC).", "r²SCAN+SOC single point with band energies (10 atoms, 60 k-points, with a search for the band edges over many further k-points): 13 s on 16 vCPUs (AMD EPYC).", "Together these used 6.7 vCPU-minutes.", "Of these, the runs added for a study of the band edges with spin–orbit coupling (methods run: r²SCAN+SOC) used 3.5 vCPU-minutes.", "A calculation may also rest on runs that weren't added for it."]}}